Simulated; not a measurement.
{"formula": "MgPt2Zn2", "space_group": "P4/mbm", "property": "optical response and colour of a metal", "method": {"name": "r²SCAN", "program": "dft", "known_error": "In our tests on 21 metals, its reflectance near 633 nm missed the measured one by 4 percentage points in the median, but by 19 to 28 in copper, TiN and AuAl₂, and in an earlier test by 38 in VN."}, "notes": ["The spectrum is that of independent particles, without local fields or spin–orbit coupling. The free electrons' damping isn't calculated, but taken as 0.1 eV. The transitions between bands are smeared by 0.1 eV, and their lifetimes, which would smooth peaks and dips, are left out.", "A reflectance is a flat surface's at normal incidence, and the colour is that of its mirror reflection in daylight. They and ε are means over polarisations. The film is free-standing and has that mean ε, and the sunlight is AM1.5G. The sphere is far smaller than the wavelength, and a value for a range is a mean over photon energy.", "The lowest plasmon is taken as the first energy at which ε₁ rises through zero with an ε₂ under 2, or under 5 if that zero is sharp. The strongest peak of energy loss can lie far higher. Over 8 eV ε₁ often grazes zero, so the plasmon can be many eV wide, and another zero could have counted. Its energy hasn't been tested against measurement."], "values": {"unscreened_plasma_energy_of_free_electrons_eV": 5.79, "least_unscreened_plasma_energy_over_polarisations_eV": 5.04, "polarisation_of_plasmon_and_onset": "across c", "lowest_plasmon_eV": 14.62, "interband_onset_eV": null, "reflectance_percent": {"450 nm": 52, "550 nm": 55, "633 nm": 57, "650 nm": 57}, "permittivity_at_633_nm": {"ε1": -8.8, "ε2": 14}, "interband_ε2": {"0.5 eV": 37, "0.75 eV": 47, "1 eV": 26, "1.25 eV": 30, "1.5 eV": 24, "2 eV": 13, "3 eV": 9.4, "5 eV": 7.1}, "plasmonic_quality_−ε1/ε2_at_633_nm": 0.63, "colour_CIELAB": {"L*": 79, "a*": 1, "b*": 2, "C*": 2}, "sunlight_absorbed_by_an_opaque_piece_percent": 37, "daylight_through_a_10_nm_film_percent": 35, "width_of_hyperbolic_range_eV": 0.0, "absorption_of_a_small_sphere_in_water_um2_per_um3": {"400 to 700 nm": 16, "700 to 1350 nm": 6.3}, "mean_interband_ε2_from_800_to_2500_nm": 33}, "structure": {"cell": {"a": 7.307, "c": 2.863}, "sites": [["Mg", "2a", 0, 0, 0], ["Pt", "4h", 0.1753, 0.6753, 0.5], ["Zn", "4g", 0.3772, 0.8772, 0]], "relaxed_in": "r²SCAN", "starting_structure": "a calculated one from the Open Quantum Materials Database"}, "ground_state": {"method": "r²SCAN", "program": "dft", "energy_above_hull_meV_per_atom": 25, "magnetic_order": "none"}, "notes_on_the_results": {"notes": ["The free electrons' plasma energy is 5.79 eV (6.1 across c and 5.0 along c). The plasmon is given for light polarised across c, where the crystal conducts best. That polarisation's ε₁ first rises through zero at 4.61 eV, but with an ε₂ of 4.2 that is too damped to count as a plasmon. With such a loss a zero counts only if its width is under a fifth of its energy, and this one's width is 1.74 eV. The lowest zero that is sharp, or has little loss, is the plasmon at 14.62 eV.", "Up to 8 eV, the mean ε₂ of the transitions between bands has a local peak of 50 at 0.7 eV. For light polarised across c, the ε₂ of the transitions between bands is already over 1 at 0.3 eV, the lowest energy that is looked at, so no onset is given. A clear window, in which it stays under 1 just above the plasmon, is looked for only where the plasmon lies under 5 eV.", "At 633 nm, by axis, ε is −15 + 18i across c and 3.5 + 6.1i along c. Depending on the polarisation, it reflects 71% across c and 27% along c, a contrast of 44 points.", "Between 0.5 and 5 eV, a small sphere of it in water absorbs with its most prominent peak at 4.20 eV, where its cross-section for each volume is 74 μm² per μm³ and ε is −2.1 + 4.1i for the polarisation that absorbs most. The sphere's plasmon needs ε₁ near −3.5 and a small ε₂.", "From 1.76 eV to 4.60 eV, ε₁ is negative for one polarisation and positive for another, and that is the widest of several such stretches. But to count as hyperbolic it has to be larger in size than ε₂ in both, and no such range is 0.05 eV wide. Within that stretch it comes nearest at 2.17 eV, where ε is −12 + 14i across c and 5.3 + 6.0i along c."]}, "run_times": {"this_property": ["r²SCAN single point with independent-particle optics (10 atoms, 400 k-points, 200-point k-mesh for the optics, 140 bands, k·p interpolation between the k-points): 1.8 min on 4 vCPUs (AMD EPYC)."]}}